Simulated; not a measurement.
{"step": "SiH4* → SiH3* + H*", "covered_by": "Ru*, 16 in the cell, or 16.5 a nm²", "face": "CsCl-type RuSi(110)", "about": "Part of a network of reactions for the thermal atomic layer deposition of RuSi on itself. The slab was cut from the crystal at rev-vdW-DF2's lattice (a = 2.931 Å), and is 6.3 Å thick, with its lowest 50% of atoms held and Ru and Si outermost. In rev-vdW-DF2 it had the lowest surface energy of 8 endings of 5 low-index faces that aren't polar, each in its smallest cell, at chemical potentials midway between those of the film's equilibria with its two neighbouring solids. In rev-vdW-DF2's tests of this slab with Cl, CO and an adatom, a finer k-mesh than the energies' moved an energy of adsorption by up to 0.03 eV (1.5%), a wider cell (where the site was the same) by 0.02 eV (1.1%), and more held layers by 0.04 eV (2.2%), where the percentages are of those energies' mean size. The film is taken to be this form of the crystal, though it may grow in another, or be amorphous.", "method": "Plane-wave PAW DFT in our DFT code. rev-vdW-DF2 made the structures and vibrations, from starts that learned potentials proposed, and r²SCAN+rVV10, optB88-vdW and RPBE are single points on those structures. optB88-vdW is close kin to rev-vdW-DF2, so their agreement shows little. RPBE has no dispersion, so it binds large fragments too weakly, to the slab and to each other. A star marks what is adsorbed. Energies are electronic, with no zero-point energy unless they say so. PET-MAD ran with D3 dispersion. The slab is Ru32Si32, with its lowest 32 atoms held, in a cell of 0.97 nm² by 25 Å, with a dipole correction. Its k-mesh is 2×2 shifted for structures and 3×3 for energies, which are extrapolated from a Gaussian smearing of 0.2 eV. Each energy had a search for lower electronic states. rev-vdW-DF2's also tested for a magnet, and the other methods have spin only where it found one. But r²SCAN+rVV10, which favours magnets, was tried with spin on this layer in any case. In a bond or a structure the slab's atoms are marked (s) and the layer's (l), and z is from the slab's highest atom under the layer alone. Atoms count as bonded within 1.22 times the sum of their covalent radii plus 0.1 Å, and hollows of different stacking aren't told apart. Wavenumbers are with the slab held still, so by the reduced mass the stretch of a bond to one of its atoms is too low, by up to about half where that atom is much the lighter. The layer is held still too, so the stretch of a heavy atom's bond to one of its light atoms can be several times too low. The layer serves as the surface. Its atoms stay near their places in the lowest arrangement found in which all touch the slab, and none of the slab's moves by over about 1.8 Å. Each energy is taken against that layer alone. Whatever the equation names is added to the whole layer. Whether such a layer would form, or last at a process's temperature, isn't tested here. Each reactant and product is at its lowest found, in a cell of its own with the whole layer.", "the_layer_alone_in_rev-vdW-DF2": {"copies_by_their_bonds": {"Ru to 2 Ru and 2 Si": 8, "Ru to 2 Ru": 8}, "contacts_of_bonding_length_between_copies": {"Ru–Ru": 44}}, "search": "The learned potential PET-MAD began 18 scans and 40 guesses with the bonds half made, and refined the lowest. DFT tried 1 of its lowest paths, and a lower one may exist. Moves between sites are taken to be faster than the step.", "known_errors": ["Against 15 barriers of small molecules on Ru, Rh, Ir and NiAl, derived from measurements (three are those of functionals that match molecular beams, one of them RPBE), the mean absolute error was 0.41 eV (46% of the mean size) in rev-vdW-DF2, 0.50 (55%) in r²SCAN+rVV10, 0.35 (39%) in optB88-vdW and 0.16 (18%) in RPBE. On average rev-vdW-DF2 put the 7 from the gas 0.56 eV (77%) too low, the 5 splittings on the surface 0.29 eV (31%) too low and the 3 recombinations 0.28 eV (22%) too high. In rev-vdW-DF2, 29 differences between them of over 0.2 eV (0.87 on average) were 58% off, and 86% had the right sign. So rev-vdW-DF2 missed our pass mark (0.2 eV and 25%, with differences under 50% off and 85% right in sign). RPBE met it. Trends between faces are barely tested. No measured case had a halogen, a precursor or a large ligand, or was on Mo or a silicide.", "That check is of clean faces. Among spectators only two values were checked, water's binding among O on Ru and CO's barrier to burning among O on Rh (with 0.44 of a layer, against the measured 0.5), and the mean absolute error was 0.18 eV (20% of the mean size) in rev-vdW-DF2, 0.33 (37%) in r²SCAN+rVV10, 0.18 (21%) in optB88-vdW and 0.27 (30%) in RPBE. These are too few for a pass.", "A lower arrangement may exist. A fragment that is no step's reactant has seldom had such a start.", "Of 161 random states and tops on covered faces, a search twice as long from another seed found one lower by over 0.1 eV for 29 (18%), by 1.12 eV at most, and only a higher one for 25. It found one for 1 of the 2 that had none.", "In 14 random cases with no spin in the narrower cells, VASP's r²SCAN+rVV10 gave the saddles' heights over their two ends within 0.008 eV of this program's on average (1.0% of their mean size), and 0.04 eV at worst."], "outcome": "On the lowest proposed path DFT found no saddle, and its start relaxed straight to the products. The top is no stationary point: DFT relaxed it with its reacting coordinates held where PET-MAD's path was highest, and with springs on any other bond within the adsorbate that was about to part.", "top_above_the_free_molecule_eV": {"covered": {"r²SCAN+rVV10": -3.33, "optB88-vdW": -2.46, "RPBE": -1.98, "signs": "agree"}, "clean": {"rev-vdW-DF2": -1.21, "r²SCAN+rVV10": -1.34, "optB88-vdW": -1.01, "RPBE": -0.53}}, "top_above_the_products_eV": {"covered": {"r²SCAN+rVV10": 0.28, "optB88-vdW": 0.21, "RPBE": 0.22}, "clean": {"rev-vdW-DF2": 0.35, "r²SCAN+rVV10": 0.4, "optB88-vdW": 0.38, "RPBE": 0.38}}, "rates": {"about": "By transition-state theory, at kT/h over the highest in free energy of the top and the two sides, with no tunnelling, diffusion or count of equivalent paths. Where two fragments meet, a constant is per site, and is to be multiplied by both coverages. The adsorbate's atoms vibrate harmonically on a rigid slab, with imaginary modes and those under 50 cm⁻¹ raised to that, which understates the entropy of what is loosely bound. They leave out the layer's own vibrations and the entropy of its arrangements. The reactants apart have no energy here, so no rise to them is counted.", "°C": [200, 300, 400], "backward": {"rev-vdW-DF2_zero_point_change_to_the_top_eV": -0.01, "rev-vdW-DF2_prefactor_over_the_top_at_300_°C_per_s": "1.1e+13", "log10_rate_constant_per_s": {"rev-vdW-DF2": [11.1, 11.5, 11.8], "r²SCAN+rVV10": [10.2, 10.7, 11.1], "optB88-vdW": [10.9, 11.3, 11.6], "RPBE": [10.8, 11.3, 11.6], "range": [0.9, 0.8, 0.7], "range_without_RPBE": [0.9, 0.8, 0.7]}}}, "in_rev-vdW-DF2": {"apart": {"H*": "H to 2 Ru", "SiH3*": "Si to 2 Ru; H to 1 Ru"}, "along_the_path": {"top": {"eV_against_the_top_on_the_structures_mesh": 0.0, "parting_Si1–H3_Å": 2.43, "bonded": "Si to 4 Ru; H to 1 Ru (×2)"}, "after": {"eV_against_the_top_on_the_structures_mesh": -0.05, "parting_Si1–H3_Å": 2.17, "bonded": "Si to 4 Ru; H to 1 Ru (×2)"}}, "at_the_top": {"bonds_to_the_slab_Å": {"Si1–Ru(l)": [2.38, 2.5, 2.91, 2.94], "H3–Ru(l)": [1.63], "H4–Ru(l)": [1.66]}, "own_bonds_Å": {"Si1–H2": 1.5, "Si1–H4": 1.77, "Si1–H5": 1.51}, "bader_charge_e": 0.06, "bader_charges_e": {"Si1": 1.81, "H2": -0.62, "H3": -0.14, "H4": -0.36, "H5": -0.62}, "work_function_eV": {"the_layer_alone": 5.37, "with_it": 5.36}, "wavenumbers_cm-1": "245i 72 174 198 270 301 366 620 646 892 909 1776 1891 2059 2074", "structure_Å": "Si1 0.00 0.00 4.10; H2 0.93 -0.71 5.04; H3 -1.33 -2.01 3.79; H4 1.04 1.43 4.09; H5 -1.01 0.68 4.99; Ru(l) -0.92 -1.35 2.36; Ru(l) 1.10 1.51 2.43; Ru(l) -1.48 1.18 1.89; Ru(l) 1.64 -1.03 1.89"}}, "notes": ["SiH4* has no energy on this layer, as no state was found in which both stay whole.", "Past the top further bonds part, to give SiH2* + 2 H*, so the path doesn't end at the equation's products."], "doubts": ["Some of these results are doubtful; see the notes after them."], "notes_on_the_results": {"doubts": ["H* had the program's warning on its electronic state: changed order.", "SiH3* has a moment in r²SCAN+rVV10 that differs from rev-vdW-DF2's by over 2 μB, so that energy may include the slab's own magnetism.", "SiH3* had the program's warning on its electronic state: lower energy magnetic state, saddle point, unconfirmed state.", "The top has a moment in r²SCAN+rVV10 that differs from rev-vdW-DF2's by over 2 μB, so that energy may include the slab's own magnetism.", "The top had the program's warning on its electronic state: changed order, unconfirmed state.", "The layer alone has a moment in r²SCAN+rVV10 that differs from rev-vdW-DF2's by over 2 μB, so that energy may include the slab's own magnetism.", "The layer alone had the program's warning on its electronic state: lower energy magnetic state, saddle point, unconfirmed state."]}, "run_times": ["a search for a fragment's layers with the learned potential PET-MAD (84 atoms): 1,444 s on 16 vCPUs (AMD EPYC).", "anneals by molecular dynamics, and relaxations with a learned potential, and not DFT (80 atoms): 125 s on one shared H100.", "relaxations with a learned potential, and not DFT (80 atoms): 1 s on one shared H100.", "rev-vdW-DF2 relaxation of a slab in our DFT code, 4 runs (80 atoms): 184 to 271 s each on 16 vCPUs (AMD EPYC, Intel Xeon).", "rev-vdW-DF2 single point on a slab in our DFT code, with a search for lower electronic states, 4 runs (80 to 85 atoms): 61 to 361 s each on 16 vCPUs (AMD EPYC, Intel Xeon).", "a search for a fragment's poses with the learned potential PET-MAD (85 atoms): 394 s on 16 vCPUs (Intel Xeon).", "a search for a step's saddles with the learned potential PET-MAD (85 atoms): 1,534 s on 16 vCPUs (Intel Xeon).", "rev-vdW-DF2 search for a saddle and its ends in our DFT code, with the learned potential PET-MAD choosing the steps (85 atoms): 2,442 s on 16 vCPUs (Intel Xeon).", "r²SCAN+rVV10 single point on a slab in our DFT code, with a search for lower electronic states, 4 runs (80 to 85 atoms): 137 to 5,153 s each on 16 vCPUs (AMD EPYC, Intel Xeon).", "optB88-vdW single point on a slab in our DFT code, with a search for lower electronic states, 2 runs (80 to 85 atoms): 65 to 104 s each on 16 vCPUs (Intel Xeon).", "RPBE single point on a slab in our DFT code, with a search for lower electronic states, 2 runs (80 to 85 atoms): 57 to 60 s each on 16 vCPUs (Intel Xeon).", "rev-vdW-DF2 force constants of an adsorbate by finite differences in our DFT code (85 atoms): 320 s on 16 vCPUs (AMD EPYC)."]}